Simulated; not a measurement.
{"what": "The passage of one Ca atom through monolayer 1H-MoTe₂ with two Te vacancies, one in each face and as close as they can be.", "series": ["Metals through monolayer 1H-MoTe₂ with two Te vacancies, one in each face and as close as they can be (the metal changes)", "Ca through openings in monolayer 1H-MoTe₂ (the opening changes)", "Ca through sheets with two chalcogen vacancies, one in each face and as close as they can be (the sheet changes)"], "method": "Plane-wave PAW DFT in our DFT code, with a smooth cutoff about 450 eV, Gaussian smearing of 0.01 eV, a dipole correction and a search for lower electronic states at each minimum and top. Structures, and every value that names no other method, are from r²SCAN+rVV10 on Γ alone, at its own lattice constant. The values of HSE06+rVV10, rev-vdW-DF2, RPBE are single points at those structures, and not their own minima or saddles. HSE06's rVV10 has our DFT code's own fitted damping. RPBE has no dispersion. Each value under energies includes the change that r²SCAN+rVV10 gave on a Γ-centred 3×3 k-mesh. The periodic cell is neutral, with one guest, and the sheet free-standing, with no substrate, metal film or field. Energies are static, with no zero-point or thermal terms, and with collinear spin and no spin–orbit coupling.", "search": "The learned potential PET-MAD-S 1.6 proposed the structures: it dropped the atom on up to ten spots of each face (or of one, where they're alike) and put it at 16 random places in the sheet, all within 2.6 Å of the defect's middle, and relaxed 14 ways through, of which 2 had their minima relaxed in DFT. The minima and tops given here were then relaxed in r²SCAN+rVV10, with every atom free and the cell fixed, the tops by a climbing elastic band. The atom was also dropped into the widest channel in r²SCAN+rVV10 itself. The path is the lowest over all those hops, which may be joined through copies by symmetry. Hops that looked far lower than the highest weren't climbed. No path was tried on which the atom stays behind in place of one of the sheet's, so a lower route may exist.", "lab_check": "The barriers are unchecked, as we found no measured one for a metal's passage through a known opening. Against related measurements, mostly on supported sheets or bulk crystals, r²SCAN+rVV10 missed two of our marks. Taking a top under the free atom's energy plus 0.3 eV as passable, it gave 4 of 5 reported outcomes (3 of them inferred with DFT's help), but not the only one that was blocked, Au at bilayer silica. For K on graphene it gave a binding 46% (0.46 eV) stronger, and a height just over 7% lower, than those on graphite, against marks of 25% and 7%. It met our marks on 6 bond lengths in graphene's holes (1.2% off on average; 4 are EXAFS fits of N-doped carbon powders) and on adatoms' sites and magnetism (5 of 6 right, but not Co's site).", "known_errors": "The search can miss a lower path or minimum. A second one, with other random starts and twice the effort, moved 5 of 58 random cases' barriers by over 0.1 eV: one down by 0.4 eV (53%), and four up by 8 to 14%. Another learned potential led DFT to a barrier over 0.1 eV lower in 2 of 27 (by 4 to 5%), and to such a deeper minimum in 1 of 28 (by 7% of its binding). Cells about twice as large moved 10 barriers by 0.05 eV on average (1.5% of their mean, but 45% of the smallest), and their binding energies by up to 7%, though the cases that depend most on the k-mesh weren't among them. In 4 cases VASP, on the same structures, differed by up to 0.02 eV in the barrier (at most 8%) and up to 0.13 eV in the binding energy (29% of that one).", "definitions": "A minimum counts if the guest has pulled none of the sheet's atoms from its place and lies within 3.4 Å of the defect's axis, or else only where no other was found. A landing is the lowest such one that an atom dropped from that side relaxed into, which can lie within the sheet, or at which the proposed paths stopped at over 2.3 Å from the middle on that side, if the way from there has the same top. A barrier is the path's top over that landing, so it leaves out the energy to get away again afterwards. The binding energy is the free atom's and the empty sheet's, less that of the deepest minimum that counts, which needn't lie on the path. A height is over the sheet's middle plane, as that lies about the atom. The solid metal is fcc Ca.", "empty_sheet": {"cell": "Mo21Te40", "unstrained_lattice_constant_A": 3.54, "faces_are_alike": true, "widest_straight_channel_radius_to_the_nuclei_A": 1.87, "cell_moment_muB": {"r²SCAN+rVV10": 0.0, "HSE06+rVV10": 0.0, "rev-vdW-DF2": 0.0, "RPBE": 0.0}, "highest_filled_and_lowest_empty_level_from_the_upper_vacuum_eV": {"r²SCAN+rVV10": [-5.1, -4.03], "HSE06+rVV10": [-5.35, -3.89]}, "about": "This is the lowest form that was found from starts near the plain cut. One whose atoms have hopped to other sites could be lower.", "largest_move_as_the_opening_relaxed_A": 0.45}, "free_atom_moment_muB": {"r²SCAN+rVV10": 0.0, "HSE06+rVV10": 0.0, "rev-vdW-DF2": 0.0, "RPBE": 0.0}, "outcome": "In r²SCAN+rVV10 the cell's moment is 0 μB at the upper landing and 2 at the top, so the barrier assumes that the spin changes freely on the way. In r²SCAN+rVV10 the opening holds the atom 2.0 eV more tightly than the perfect sheet does, so getting away costs more than passing.", "energies": {"barrier_from_above_eV": {"r²SCAN+rVV10": 1.03, "HSE06+rVV10": 0.79, "rev-vdW-DF2": 1.25, "RPBE": 1.19}, "binding_energy_eV": {"r²SCAN+rVV10": 3.43, "HSE06+rVV10": 3.43, "rev-vdW-DF2": 2.97, "RPBE": 2.43}, "top_over_the_free_atom_eV": {"r²SCAN+rVV10": -2.39, "HSE06+rVV10": -2.63, "rev-vdW-DF2": -1.71, "RPBE": -1.24}, "deepest_minimum_over_the_solid_metal_eV": {"r²SCAN+rVV10": -1.19}, "top_over_the_solid_metal_eV": {"r²SCAN+rVV10": -0.16}, "deepest_minimum_over_an_adatom_on_the_perfect_sheet_eV": {"r²SCAN+rVV10": -2.03, "HSE06+rVV10": -2.04, "rev-vdW-DF2": -2.01, "RPBE": -1.97}, "top_over_an_adatom_on_the_perfect_sheet_eV": {"r²SCAN+rVV10": -1.0, "HSE06+rVV10": -1.24, "rev-vdW-DF2": -0.76, "RPBE": -0.78}}, "rates": {"about": "log₁₀ of the passages a second of an atom at the upper landing, by Arrhenius's law with an assumed, and not calculated, attempt frequency of 10¹³ per second. It leaves out getting away on the far side, and the atom's leaving by easier ways.", "at_100_C": {"r²SCAN+rVV10": -0.9, "HSE06+rVV10": 2.3, "rev-vdW-DF2": -3.9, "RPBE": -3.1, "spread_in_decades": 6.2}, "at_400_C": {"r²SCAN+rVV10": 5.3, "HSE06+rVV10": 7.1, "rev-vdW-DF2": 3.6, "RPBE": 4.1, "spread_in_decades": 3.4}}, "landing_from_above": {"height_A": 2.63, "nearest_neighbours_A": {"Mo": [3.1, 3.14, 3.18], "Te": [3.3]}, "guest_hirshfeld_moment_muB": 0.0, "guest_bader_charge_e": 1.43, "largest_move_of_a_sheet_atom_A": 0.36, "cell_moment_muB": {"r²SCAN+rVV10": 0.0, "HSE06+rVV10": 0.0, "rev-vdW-DF2": 0.0, "RPBE": 0.0}, "highest_filled_and_lowest_empty_level_from_the_upper_vacuum_eV": {"r²SCAN+rVV10": [-4.39, -3.62], "HSE06+rVV10": [-4.67, -3.51]}}, "top_of_the_path": {"height_A": 2.09, "nearest_neighbours_A": {"Te": [3.14, 3.16, 3.27, 3.29], "Mo": [3.18, 3.19, 3.28]}, "guest_hirshfeld_moment_muB": 0.08, "guest_bader_charge_e": 1.4, "sheet_bonds_opened": ["Mo–Mo from 2.76 to 4.76 Å", "Mo–Mo from 2.76 to 4.76 Å"], "sheet_bonds_made": ["Mo–Mo from 3.86 to 2.76 Å", "Mo–Mo from 3.86 to 2.76 Å"], "largest_move_of_a_sheet_atom_A": 1.67, "cell_moment_muB": {"r²SCAN+rVV10": 2.0, "HSE06+rVV10": 0.0, "rev-vdW-DF2": 2.0, "RPBE": 2.0}, "highest_filled_and_lowest_empty_level_from_the_upper_vacuum_eV": {"r²SCAN+rVV10": [-4.41, -4.09], "HSE06+rVV10": [-4.75, -4.06]}, "energy_of_bending_the_sheet_alone_eV": 2.04}, "path": {"about": "From above to below, in r²SCAN+rVV10, without the finer mesh. Energies count from the landing from above, and the images' include the smearing's entropy.", "steps": [{"minimum_eV": 0.0, "height_A": 2.63, "nearest_neighbours_A": {"Mo": [3.1, 3.14, 3.18], "Te": [3.3]}}, {"hop": "climbed", "images_height_A": [2.63, 2.54, 2.32, 2.09, 1.97], "images_eV": [0.0, 0.09, 0.41, 0.89, 0.41], "images_cell_moment_muB": [0.0, 0.0, 2.0, 2.0, 0.0]}, {"minimum_eV": 0.41, "height_A": 1.97, "nearest_neighbours_A": {"Mo": [3.13, 3.13], "Te": [3.13, 3.16, 3.23, 3.25]}}, {"hop": "climbed", "top_eV": 0.64, "images_height_A": [1.97, 1.79, 0.96, 0.44, 0.01], "images_eV": [0.41, 0.44, 0.64, 0.58, 0.53], "images_cell_moment_muB": [0.0, 0.0, 0.0, 0.0, 0.0]}, {"minimum_eV": 0.53, "height_A": 0.01, "nearest_neighbours_A": {"Mo": [2.79, 2.94, 2.97], "Te": [3.33]}}, {"hop": "a copy of another by symmetry", "top_eV": 0.64, "images_height_A": [-0.01, -0.44, -0.96, -1.79, -1.97], "images_eV": [0.53, 0.58, 0.64, 0.44, 0.41], "images_cell_moment_muB": [0.0, 0.0, 0.0, 0.0, 0.0]}, {"minimum_eV": 0.41, "height_A": -1.97, "nearest_neighbours_A": {"Mo": [3.13, 3.13], "Te": [3.13, 3.16, 3.23, 3.25]}}, {"hop": "a copy of another by symmetry", "images_height_A": [-1.97, -2.09, -2.32, -2.54, -2.63], "images_eV": [0.41, 0.89, 0.41, 0.09, 0.0], "images_cell_moment_muB": [0.0, 2.0, 2.0, 0.0, 0.0]}, {"minimum_eV": 0.0, "height_A": -2.63, "nearest_neighbours_A": {"Mo": [3.1, 3.14, 3.18], "Te": [3.3]}}], "crosses_this_far_from_the_axis_A": 1.1, "higher_paths_tops_eV": [1.09]}, "structures": {"about": "Cartesian positions in Å, from r²SCAN+rVV10, of the guest and of 24 of the sheet's atoms about its way.", "cell": [[15.928, 3.065, 0.0], [-10.619, 12.261, 0.0], [0.0, 0.0, 18.0]], "empty": ["Mo -1.38 0.81 0.00", "Mo -3.51 4.02 0.00", "Te -1.70 2.90 1.77", "Te -1.70 2.90 -1.77", "Mo 3.48 -2.01 0.00", "Mo 1.39 0.79 0.00", "Te 3.36 0.02 1.77", "Te 3.36 0.02 -1.77", "Mo 0.00 4.02 0.00", "Te 1.70 2.88 1.77", "Te 1.70 2.88 -1.77", "Mo 5.24 1.03 0.00", "Mo 3.51 4.01 0.00", "Mo -1.73 -5.05 0.00", "Mo -3.48 -2.01 0.00", "Te -1.66 -2.92 1.77", "Te -1.66 -2.92 -1.77", "Mo -5.23 1.04 0.00", "Te -3.35 0.03 1.77", "Te -3.35 0.03 -1.77", "Mo 1.72 -5.05 0.00", "Mo -0.01 -1.60 0.00", "Te 1.65 -2.91 1.77", "Te 1.65 -2.91 -1.77"], "landing_from_above": ["Ca 0.11 0.03 2.61", "Mo -1.43 0.55 -0.02", "Mo -3.45 3.98 0.01", "Te -1.55 2.82 1.68", "Te -1.57 2.84 -1.71", "Mo 3.45 -2.05 -0.01", "Mo 1.33 1.14 -0.07", "Te 3.27 0.07 1.66", "Te 3.30 0.07 -1.71", "Mo 0.14 4.17 0.00", "Te 1.75 3.05 1.81", "Te 1.78 3.10 -1.84", "Mo 5.24 1.07 0.00", "Mo 3.56 4.05 0.00", "Mo -1.75 -5.08 0.01", "Mo -3.55 -2.07 0.00", "Te -1.76 -2.99 1.80", "Te -1.76 -3.01 -1.81", "Mo -5.20 1.00 0.01", "Te -3.37 -0.06 1.80", "Te -3.40 -0.05 -1.81", "Mo 1.71 -5.05 0.01", "Mo -0.20 -1.72 -0.03", "Te 1.62 -2.91 1.76", "Te 1.62 -2.94 -1.77"], "top_of_the_path": ["Ca 0.60 0.36 2.10", "Mo -1.78 0.40 -0.01", "Mo -3.47 3.94 0.01", "Te -1.63 2.72 1.72", "Te -1.62 2.72 -1.69", "Mo 3.55 -1.96 0.02", "Mo 2.82 1.65 0.05", "Te 3.71 -0.09 1.98", "Te 3.59 -0.06 -1.89", "Mo 0.09 4.04 0.02", "Te 1.79 3.29 1.99", "Te 1.78 3.19 -1.90", "Mo 5.43 0.78 0.00", "Mo 3.43 4.34 0.01", "Mo -1.81 -5.06 -0.02", "Mo -3.63 -2.10 -0.02", "Te -1.89 -3.02 1.85", "Te -1.88 -3.02 -1.90", "Mo -5.32 0.97 -0.02", "Te -3.59 -0.11 1.84", "Te -3.58 -0.11 -1.89", "Mo 1.71 -4.96 0.01", "Mo -0.54 -1.74 -0.02", "Te 1.54 -2.77 1.72", "Te 1.55 -2.76 -1.69"]}, "run_times": ["relaxation with r²SCAN+rVV10 in our DFT code (3 atoms): 9 s on 8 vCPUs (AMD EPYC).", "starting structures, relaxed by the learned potential PET-MAD-S 1.6 (61 atoms): 36 s on 4 vCPUs (AMD EPYC).", "r²SCAN+rVV10 relaxations in our DFT code, with searches for lower electronic states, 23 runs (61 to 62 atoms): 117 to 1,360 s each on 16 vCPUs (AMD EPYC, AMD EPYC 9755, Intel Xeon, Intel Xeon Platinum 8488C).", "a search for resting places and paths, by the learned potential PET-MAD-S 1.6 (62 atoms): 881 s on 8 vCPUs (Intel Xeon).", "r²SCAN+rVV10 climbing elastic band in our DFT code, with a search for lower electronic states at its top, 4 runs (62 atoms): 875 to 6,743 s each on 16 vCPUs (AMD EPYC, Intel Xeon).", "single points in our DFT code, with searches for lower electronic states, by r²SCAN+rVV10, rev-vdW-DF2, RPBE, 4 runs (1 to 62 atoms): 50 to 1,772 s each on 16 vCPUs (AMD EPYC, AMD EPYC 9755).", "HSE06+rVV10 single point in our DFT code, started from r²SCAN+rVV10's, with searches for lower electronic states, 3 runs (1 to 62 atoms): 21 to 118 s each on one H100.", "single points in our DFT code, with searches for lower electronic states, by r²SCAN+rVV10 (61 atoms): 370 s on 16 vCPUs (Intel Xeon Platinum 8488C).", "HSE06+rVV10 single point in our DFT code, started from r²SCAN+rVV10's, with searches for lower electronic states (61 atoms): 58 s on one H200.", "r²SCAN+rVV10 relaxation of the solid metal in our DFT code (1 atoms): 23 s on 8 vCPUs (AMD EPYC)."]}